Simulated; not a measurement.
{"formula": "ZnCr2O4", "space_group": "Fd-3m", "property": "magnetic ground state among collinear orders", "method": {"name": "r²SCAN+U (U = 1 eV on Cr)", "program": "dft", "known_error": "On oxides and halides with a U in our tests, it told rightly whether a magnet has a net moment or is an antiferromagnet in 158 of 184, missed measured ordered moments by 0.3 μB on average, and gave an order to 10 of 11 that really have none."}, "notes": ["The moments are spins alone, and a site's is that within a sphere whose radius is about 0.4 of its atom's shortest bond.", "In our tests on oxides, the gap in r²SCAN with a U missed measured ones by 0.5 eV on average, and was about as often too wide as too narrow."], "caution": "Some of these results are doubtful; see the notes after them.", "values": {"magnetic_order": "antiferromagnetic", "kind_of_order_is_decided_in_this_method": true, "net_moment_μB_per_formula_unit": 0.0, "site_moments_μB": {"Cr": [2.43, -2.43]}, "list_of_orders": [{"order": "the ground state's order (spins opposed in 2/3 of the Cr–Cr pairs at 2.95 Å and 1/3 at 5.11 Å)", "energy_meV_per_magnetic_atom": -22}, {"order": "spins opposed in 2/3 of the Cr–Cr pairs at 2.95 Å and 2/3 at 5.11 Å", "energy_meV_per_magnetic_atom": -20}, {"order": "spins opposed in half of the Cr–Cr pairs at 2.95 Å and half at 5.11 Å", "energy_meV_per_magnetic_atom": -15.1}, {"order": "spins opposed in 1/3 of the Cr–Cr pairs at 2.95 Å and 2/3 at 5.11 Å", "energy_meV_per_magnetic_atom": -11.7}, {"order": "parallel spins", "energy_meV_per_magnetic_atom": 0}]}, "structure": {"origin_choice": 2, "cell": {"a": 8.33}, "sites": [["Zn", "8a", 0.125, 0.125, 0.125], ["Cr", "16d", 0.5, 0.5, 0.5], ["O", "32e", 0.2611, 0.2611, 0.2611]], "relaxed_in": "r²SCAN+U (U = 1 eV on Cr)", "starting_structure": "a measured one from the Crystallography Open Database"}, "measured": ["The measured magnetic order is antiferromagnetic, in a non-collinear, commensurate pattern, by neutron scattering, at low temperature (quoted by Glazkov et al., arXiv:0807.0546, 2008).", "A real order can be non-collinear, or repeat over a longer distance than any of the few arrangements that are calculated."], "ground_state": {"method": "r²SCAN+U", "program": "dft", "energy_above_hull_meV_per_atom": 0}, "notes_on_the_results": {"notes": ["By their coarse meshes of k-points, the list's energies can be several meV off.", "Spins are opposed in 2/3 of the Cr–Cr pairs at 2.94 Å. The spins form (210) layers 0.9 Å apart, two up and two down.", "This is the lowest state found from six collinear starts. The list's distances and energies, per Cr, are from rougher runs with fewer k-points, on the structure relaxed from parallel spins. With the two compared states relaxed and with the full k-points, this state lies 25 meV per Cr below parallel spins. The list leaves out the state without moments, which lies at +2705.", "In its magnetic order, a distortion strains the crystal by up to 0.2%, which is averaged out in the structure that is given."]}}